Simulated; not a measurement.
{"fragment": "F2", "formula": "F2", "face": "Co(0001)", "about": "Part of a network of reactions for the thermal atomic layer deposition of Co on itself. The slab was cut from the crystal at rev-vdW-DF2's lattice (a = 2.478, c = 4.003 Å), and is 6.0 Å thick, with its lowest 50% of atoms held. It's a magnet in rev-vdW-DF2, with up to 1.7 μB on an atom, and the learned potentials that proposed its structures take no spin. In rev-vdW-DF2's tests of this slab with Cl, CO and an adatom, a finer k-mesh than the energies' moved an energy of adsorption by up to 0.02 eV (1.2%), a wider cell (where the site was the same) by 0.01 eV (0.7%), and more held layers by 0.02 eV (0.9%), where the percentages are of those energies' mean size. r²SCAN+rVV10 makes the clean slab a stronger magnet than rev-vdW-DF2 does (1.80 μB an atom against 1.67), and can stand apart on it: counted from CH₄ and H₂, it puts a C atom 0.67 eV higher, against at most 0.13 on the pure metals without spin.", "method": "Plane-wave PAW DFT. rev-vdW-DF2 made the structures and vibrations, from starts that learned potentials proposed, and r²SCAN+rVV10, optB88-vdW and RPBE are single points on those structures. optB88-vdW is close kin to rev-vdW-DF2, so their agreement shows little, and RPBE has no dispersion, so it binds large fragments too weakly. A star marks what is adsorbed. Each fragment is alone in its cell on a clean face, where a film that grows is crowded and rough. Energies are electronic, with no zero-point energy unless they say so. The slab is Co64, with its lowest 32 atoms held, in a cell of 0.85 nm² by 22.5 Å, with a dipole correction. Its k-mesh is 2×2 shifted for structures and 3×3 shifted for energies, which are extrapolated from a Gaussian smearing of 0.2 eV. Each energy had a search for lower electronic states. rev-vdW-DF2's also tested for a magnet, and the other methods have spin only where it found one. Free molecules and solids were relaxed in rev-vdW-DF2 too, in cells and meshes of their own, and each method has one cutoff for them and the slab. Atoms count as bonded within 1.22 times the sum of their covalent radii plus 0.1 Å, and hollows of different stacking aren't told apart. Wavenumbers are with the slab held still, so by the reduced mass the stretch of a bond to one of its atoms is too low, by up to about half where that atom is much the lighter.", "search": "The learned potential PET-MAD relaxed 40 starts, which were made by docking it at random sites. Another learned potential relaxed 48 more starts. DFT relaxed 3 of the proposed structures.", "known_errors": ["Against 9 binding energies of H, O and small molecules on Ru, Rh and Ir, derived from measurements, the mean absolute error was 0.33 eV (29% of the mean size) in rev-vdW-DF2, 0.49 (43%) in r²SCAN+rVV10, 0.33 (29%) in optB88-vdW and 0.29 (25%) in RPBE. In rev-vdW-DF2, all of them were too strong. RPBE's error is mostly that of NH₃ and two alkanes, which it binds too weakly or not at all. In rev-vdW-DF2, 7 differences between them of over 0.2 eV (0.61 on average) were 25% off, and 100% had the right sign. So rev-vdW-DF2 missed our pass mark (0.2 eV and 25%, with differences under 50% off and 85% right in sign). Trends between faces are barely tested. No measured case had a halogen, a precursor or a large ligand, or was on Mo or a compound.", "A random 75 early fragments were searched again, about three times as hard and from another seed. In rev-vdW-DF2 that found a state over 0.1 eV lower (3% of a mean formation energy) in 6 of them, by at most 0.8 eV. The larger ones among them had had about 50 to 65 starts on PET-MAD, where later ones have 112."], "first_starts_that_became_something_else_on_PET-MAD": {"2 F*": 40}, "outcome": "No minimum was found in which it stays whole. In rev-vdW-DF2 the lowest of its starts relaxed to 2 F*.", "run_times": ["a search for a fragment's poses with the learned potential PET-MAD (66 atoms): 102 s on 16 vCPUs (AMD EPYC).", "relaxations with a learned potential, and not DFT (66 atoms): 8 s on one shared H100.", "rev-vdW-DF2 relaxation of a slab, 4 runs (64 to 66 atoms): 82 to 1,208 s each on 16 vCPUs (Intel Xeon).", "rev-vdW-DF2 single point on a slab, with a search for lower electronic states, 2 runs (64 atoms): 138 to 294 s each on 16 vCPUs (Intel Xeon).", "r²SCAN+rVV10 single point on a slab, with a search for lower electronic states (64 atoms): 241 s on 16 vCPUs (AMD EPYC).", "optB88-vdW single point on a slab, with a search for lower electronic states (64 atoms): 277 s on 16 vCPUs (Intel Xeon).", "RPBE single point on a slab, with a search for lower electronic states (64 atoms): 124 s on 16 vCPUs (AMD EPYC)."]}